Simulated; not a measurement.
{"formula": "V5Mo6Mn", "space_group": "Immm", "property": "plasma frequency and Fermi velocity", "method": {"name": "r²SCAN", "program": "The DFT code and BoltzTraP2 26.3.1", "known_error": "In our tests on 28 metals, its plasma frequencies missed the measured ones by 13% in the median and were mostly too high, most of all in the magnets Fe and FeSn, at 1.7 and 2.6 times the measured."}, "notes": ["BoltzTraP2 interpolated the bands from 1331 irreducible k-points. The sums over the Fermi surface are at 300 K, without spin–orbit coupling. The plasma frequency is Drude's, unscreened. All electrons are taken to have one mean free path λ, which isn't calculated. Correlations that make electrons heavier are left out.", "These are the figures of the magnetic order that is given, and can change much with that order.", "The remaining notes are on the crystal's structure and ground state.", "r²SCAN can give a metal moments that are too large, or that the real one lacks, and can choose the wrong order."], "caution": "The crystal's structure or ground state is in some doubt; see the notes after the results.", "values": {"plasma_frequency_eV": 6.25, "rms_fermi_velocity_1e5_m_per_s": 6.18, "resistivity_times_mean_free_path_1e-16_ohm_m2": 8.36, "lowest_plasma_frequency_eV": 5.85, "highest_plasma_frequency_eV": 6.62, "resistivity_times_mean_free_path_along_best_axis_1e-16_ohm_m2": 7.63, "resistivity_times_mean_free_path_along_worst_axis_1e-16_ohm_m2": 9.67, "spin_polarisation_of_current_percent": -20}, "structure": {"cell": {"a": 4.307, "b": 6.087, "c": 12.916}, "sites": [["V", "2a", 0, 0, 0], ["V", "4i", 0, 0, 0.3343], ["V", "4j", 0.5, 0, 0.1667], ["Mo", "4h", 0, 0.2482, 0.5], ["Mo", "8l", 0, 0.251, 0.1654], ["Mn", "2d", 0.5, 0, 0.5]], "relaxed_in": "r²SCAN", "starting_structure": "a calculated one from the Alexandria database"}, "ground_state": {"method": "r²SCAN", "program": "dft", "energy_above_hull_meV_per_atom": 74, "magnetic_order": "ferromagnetic", "kind_of_order_is_decided_in_this_method": false}, "notes_on_the_results": {"notes": ["The plasma frequency is 6.62 eV along b, 6.25 along c and 5.85 along a, with a root mean square of 6.25.", "The resistivity times λ is 7.63 × 10⁻¹⁶ Ω m² along b, 8.04 along c and 9.67 along a, with a harmonic mean of 8.36.", "The mean plasma frequency is 3.95 eV for the majority spin and 4.84 eV for the minority spin, which add in squares. In these sums the two spins have 0.29 and 0.26 states per eV and atom, with root-mean-square velocities of 5.40 and 6.94 × 10⁵ m/s. With one relaxation time, the current's spin polarisation is 20%, in favour of the minority spin.", "The remaining notes are on the crystal's structure and ground state.", "The magnetic order is undecided, since the lowest states are too close to rank with confidence."]}, "run_times": {"this_property": ["r²SCAN single point with band energies, 9 runs (12 atoms, 576 k-points, spin-polarised): from 30 s (bands at 93 k-points) to 60 s (bands at 320 k-points) on 16 vCPUs, summing to 6.3 min.", "BoltzTraP2, band interpolation and Boltzmann transport, 4 runs (12 atoms): from 12 s (21 bands, 93 irreducible k-points) to 30 s (24 bands, 1,331 irreducible k-points) on 4 vCPUs (Intel Xeon), summing to 77 s.", "Together these used 1.8 vCPU-hours."]}}